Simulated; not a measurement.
{"formula": "Rb2Te", "space_group": "P6_3/mmc", "property": "orbital make-up of the electronic states", "method": {"name": "r²SCAN+rVV10, with Löwdin's projections of the states", "program": "our DFT code", "known_error": "In our tests on 61 crystals, our DFT code and VASP agreed within 0.05 eV on a centre and 1 point on a share nine times in ten, but another choice of orbitals often changes a share by 10 to 60% of itself, and typically moves a centre by 0.1 eV, or by 0.3 for an early metal's d and 0.7 for a metal's p."}, "notes": ["Our DFT code projects the states on free atoms' orbitals, made orthogonal by Löwdin's method, and our own script averages over energy, so counts and shares are approximate.", "A shell's centre is the mean energy of the middle 80% of its filled states, over all its element's atoms, and its marks are the means around their 10% and 90% points. Its count includes its share of the bonds, so a formally empty shell has one too.", "Energies are from the valence-band top, and states are counted down to −17 eV. A shell may have gaps between its marks, so its centre is a mean and needn't be a level. Weight in a distant band can pull a mark far out, and the centre too.", "The shares of the highest filled and the lowest empty state are means over any states that are degenerate with them. Those within 0.3 eV can differ, since a flatter band nearby can outweigh that state.", "These states are calculated without spin–orbit coupling, which would split Rb 4p and Te 5p.", "The remaining notes are on the crystal's structure and ground state.", "A real form can lie above another if it is made at high pressure or temperature. DFT can also misrank two forms, as r²SCAN puts rutile above anatase, and hcp Co above bcc.", "The gap in r²SCAN+rVV10 is typically 20 to 30% too narrow, by our tests.", "With spin–orbit coupling a gap in r²SCAN+rVV10 is usually too narrow, so it needn't be nearer the real one than the gap without."], "caution": "Some of these results are doubtful; see the notes after them.", "values": {"filled_shells": {"Rb 4p": {"electrons_per_atom": 6.0, "centre_eV": -11.57, "lower_mark_eV": -12.1, "upper_mark_eV": -11.1}, "Te 5s": {"electrons_per_atom": 1.8, "centre_eV": -9.13, "lower_mark_eV": -9.8, "upper_mark_eV": -9.1}, "Te 5p": {"electrons_per_atom": 5.3, "centre_eV": -0.79, "lower_mark_eV": -1.3, "upper_mark_eV": -0.5}}, "shares_within_0.3_eV_of_the_valence_band_top_percent": {"Te 5p": 96, "the rest": 4}, "shares_within_0.3_eV_of_the_conduction_band_bottom_percent": {"Te 5s": 19, "Te 5p": 5, "the rest": 76}, "shares_of_the_highest_filled_state_percent": {"Te 5p": 99, "the rest": 1}, "shares_of_the_lowest_empty_state_percent": {"Te 5s": 22, "the rest": 78}}, "structure": {"cell": {"a": 6.056, "c": 7.795}, "sites": [["Rb", "2a", 0, 0, 0], ["Rb", "2c", "1/3", "2/3", 0.25], ["Te", "2d", "1/3", "2/3", 0.75]], "relaxed_in": "r²SCAN+rVV10", "starting_structure": "a calculated one from the Materials Project"}, "ground_state": {"method": "r²SCAN+rVV10", "program": "our DFT code", "energy_above_hull_meV_per_atom": 10, "magnetic_order": "none"}, "notes_on_the_results": {"notes": ["The highest energy at which Rb 4p holds most of the states is −11.06 eV, and the next band begins 1.65 eV above that.", "The rest of the states lies in shells that aren't named, such as most elements' outer s, or in no orbital, as between the atoms. At the conduction-band bottom it is so large that the named shells are a poor description. Most metals' empty p shells aren't projected on, so their neighbours' counts and shares take in part of that weight.", "The remaining notes are on the crystal's structure and ground state.", "The crystal lies 10 meV per atom above another structure of this formula, one from the Materials Project in space group Pnma."]}, "run_times": {"this_property": ["Our DFT code, r²SCAN+rVV10 single point with density of states (6 atoms, 100 k-points, 847-point k-mesh for the density of states): 8 s on 16 vCPUs (AMD EPYC)."]}}